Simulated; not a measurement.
{"formula": "Hg3TeCl4", "space_group": "Pbca", "property": "electric field gradients and quadrupole couplings", "method": {"name": "r²SCAN+rVV10", "program": "dft", "known_error": "These runs use's own PAW data, which differ from the ground state's."}, "notes": ["The gradients are for atoms at rest. Vzz is the tensor's principal value of largest size. A coupling is the size of eQVzz/h, for the isotope's tabulated quadrupole moment Q (Stone, IAEA, INDC(NDS)-0833, 2021). A site's number counts its element's sites in the structure's order.", "Spin–orbit coupling is left out, which can move the gradients at and beside Hg and Te. In our tests it moved some heavy elements' by next to nothing, and Bi's in Bi₂Se₃ by over half.", "The remaining notes are on the crystal's structure and ground state.", "The gap of a halide in r²SCAN+rVV10 is typically 25 to 35% too narrow, by our tests."], "values": {"sites": {"Hg1": {"Vzz_1e21_V_per_m2": -42.3, "asymmetry": 0.19, "Vzz_axis": "towards a neighbouring Te", "isotope": "201Hg", "quadrupole_coupling_size_MHz": 396, "highest_NQR_line_MHz": 199}, "Hg2": {"Vzz_1e21_V_per_m2": -41.6, "asymmetry": 0.43, "Vzz_axis": "towards a neighbouring Te", "isotope": "201Hg", "quadrupole_coupling_size_MHz": 389, "highest_NQR_line_MHz": 201}, "Hg3": {"Vzz_1e21_V_per_m2": -49.7, "asymmetry": 0.12, "Vzz_axis": "along its bonds to Cl and Te", "isotope": "201Hg", "quadrupole_coupling_size_MHz": 465, "highest_NQR_line_MHz": 233}, "Te": {"Vzz_1e21_V_per_m2": -17.8, "asymmetry": 0.52}, "Cl1": {"Vzz_1e21_V_per_m2": 17.5, "asymmetry": 0.39, "isotope": "35Cl", "quadrupole_coupling_size_MHz": 34.6, "highest_NQR_line_MHz": 17.7}, "Cl2": {"Vzz_1e21_V_per_m2": 14.7, "asymmetry": 0.34, "isotope": "35Cl", "quadrupole_coupling_size_MHz": 29.0, "highest_NQR_line_MHz": 14.8}, "Cl3": {"Vzz_1e21_V_per_m2": -4.42, "asymmetry": 0.63, "isotope": "35Cl", "quadrupole_coupling_size_MHz": 8.73, "highest_NQR_line_MHz": 4.64}, "Cl4": {"Vzz_1e21_V_per_m2": 16.5, "asymmetry": 0.34, "isotope": "35Cl", "quadrupole_coupling_size_MHz": 32.5, "highest_NQR_line_MHz": 16.6}}}, "structure": {"cell": {"a": 11.387, "b": 12.043, "c": 12.777}, "sites": [["Hg", "8c", 0.0731, 0.0881, 0.1753], ["Hg", "8c", 0.1934, 0.6797, 0.7731], ["Hg", "8c", 0.2053, 0.0795, 0.4896], ["Te", "8c", 0.0955, 0.6142, 0.5941], ["Cl", "8c", 0.0255, 0.0807, 0.3933], ["Cl", "8c", 0.0704, 0.2101, 0.6727], ["Cl", "8c", 0.1869, 0.5932, 0.2806], ["Cl", "8c", 0.2394, 0.1616, 0.9513]], "relaxed_in": "r²SCAN+rVV10", "starting_structure": "a calculated one from the Materials Project"}, "ground_state": {"method": "r²SCAN+rVV10", "program": "dft", "energy_above_hull_meV_per_atom": 0, "magnetic_order": "none"}, "notes_on_the_results": {"notes": ["We haven't compared a gradient at Hg1, Hg2 and Hg3 with measurement, so the known error doesn't cover it."]}, "run_times": {"this_property": ["r²SCAN+rVV10 single point with electric field gradients (64 atoms, 36 k-points): 35 s on 16 vCPUs (AMD EPYC)."]}}